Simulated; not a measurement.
{"formula": "HoPt3", "space_group": "Pm-3m", "property": "optical response and colour of a metal", "method": {"name": "r²SCAN", "program": "our DFT code", "known_error": "In our tests on 21 metals, its reflectance near 633 nm missed the measured one by 4 percentage points in the median, but by 19 to 28 in copper, TiN and AuAl₂, and in an earlier test by 38 in VN."}, "notes": ["The spectrum is that of independent particles, without local fields or spin–orbit coupling. The free electrons' damping isn't calculated, but taken as 0.1 eV. The transitions between bands are smeared by 0.1 eV, and their lifetimes, which would smooth peaks and dips, are left out.", "A reflectance is a flat surface's at normal incidence, and the colour is that of its mirror reflection in daylight. They and ε are means over polarisations. The film is free-standing and has that mean ε, and the sunlight is AM1.5G. The sphere is far smaller than the wavelength, and a value for a range is a mean over photon energy. The dip is the lowest clear local minimum from 390 to 750 nm, and its place is only rough.", "The 4f electrons of Ho are held in the core, so every transition from or to them is missing.", "The lowest plasmon is taken as the first energy at which ε₁ rises through zero with an ε₂ under 2, or under 5 if that zero is sharp. The strongest peak of energy loss can lie far higher. Over 8 eV ε₁ often grazes zero, so the plasmon can be many eV wide, and another zero could have counted. Its energy hasn't been tested against measurement.", "The remaining notes are on the crystal's structure and ground state.", "Ho is calculated as trivalent, with its 4f electrons held in the core, so their moment and levels are left out. Its PAW file is pslibrary's, regenerated with an added f projector that was set by agreement with VASP.", "The ground state's values with spin–orbit coupling are our DFT code's without it, plus the changes that VASP finds in r²SCAN, since our DFT code can't add it with our PAW files that hold 4f electrons in the core."], "structure": {"cell": {"a": 4.076}, "sites": [["Ho", "1a", 0, 0, 0], ["Pt", "3c", 0, 0.5, 0.5]], "relaxed_in": "r²SCAN", "starting_structure": "a measured one from the Crystallography Open Database"}, "values": {"unscreened_plasma_energy_of_free_electrons_eV": 5.09, "lowest_plasmon_eV": 10.28, "interband_onset_eV": null, "reflectance_percent": {"450 nm": 66, "550 nm": 57, "633 nm": 46, "650 nm": 45}, "permittivity_at_633_nm": {"ε1": 17, "ε2": 15}, "dip_in_reflectance": {"wavelength_nm": 670, "reflectance_percent": 44}, "interband_ε2": {"0.5 eV": 12, "0.75 eV": 16, "1 eV": 13, "1.25 eV": 13, "1.5 eV": 23, "2 eV": 16, "3 eV": 19, "5 eV": 12}, "colour_CIELAB": {"L*": 79, "a*": -5, "b*": -9, "C*": 10}, "sunlight_absorbed_by_an_opaque_piece_percent": 45, "daylight_through_a_10_nm_film_percent": 14, "absorption_of_a_small_sphere_in_water_um2_per_um3": {"400 to 700 nm": 7.7, "700 to 1350 nm": 5.8}, "mean_interband_ε2_from_800_to_2500_nm": 16}, "ground_state": {"method": "r²SCAN", "program": "our DFT code", "energy_above_hull_meV_per_atom": 0, "magnetic_order_without_4f_moments": "none"}, "notes_on_the_results": {"notes": ["The mean ε₁ first rises through zero at 1.04 eV, but with an ε₂ of 15 that is too damped to count as a plasmon. The lowest zero that is sharp, or has little loss, is the plasmon at 10.28 eV.", "Up to 8 eV, the mean ε₂ of the transitions between bands has local peaks of 17 at 0.7 eV, 23 at 1.5 eV, 40 at 2.5 eV and 12 at 4.9 eV. It is already over 1 at 0.3 eV, the lowest energy that is looked at, so no onset is given. A clear window, in which it stays under 1 just above the plasmon, is looked for only where the plasmon lies under 5 eV.", "Between 0.5 and 5 eV, a small sphere of it in water absorbs with its most prominent peak at 4.32 eV, where its cross-section for each volume is 49 μm² per μm³ and ε is −1.0 + 8.7i. The sphere's plasmon needs ε₁ near −3.5 and a small ε₂."]}, "run_times": {"this_property": ["Our DFT code, r²SCAN single point with independent-particle optics (4 atoms, 864 k-points, 41 empty bands): 80 s on 4 vCPUs (AMD EPYC)."]}}